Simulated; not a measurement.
{"what": "The passage of one In atom through monolayer 1T-ZrS₂ with two S vacancies, one in each face and as close as they can be.", "series": ["Metals through monolayer 1T-ZrS₂ with two S vacancies, one in each face and as close as they can be (the metal changes)", "In through openings in monolayer 1T-ZrS₂ (the opening changes)", "In through sheets with two chalcogen vacancies, one in each face and as close as they can be (the sheet changes)"], "method": "Plane-wave PAW DFT in our DFT code, with a smooth cutoff about 360 eV, Gaussian smearing of 0.01 eV, a dipole correction and a search for lower electronic states at each minimum and top. Structures, and every value that names no other method, are from r²SCAN+rVV10 on Γ alone, at its own lattice constant. The values of HSE06+rVV10, rev-vdW-DF2, RPBE are single points at those structures, and not their own minima or saddles. HSE06's rVV10 has our DFT code's own fitted damping. RPBE has no dispersion. Each value under energies includes the change that r²SCAN+rVV10 gave on a Γ-centred 3×3 k-mesh. The periodic cell is neutral, with one guest, and the sheet free-standing, with no substrate, metal film or field. Energies are static, with no zero-point or thermal terms, and with collinear spin and no spin–orbit coupling.", "search": "The learned potential PET-MAD-S 1.6 proposed the structures: it dropped the atom on up to ten spots of each face (or of one, where they're alike) and put it at 16 random places in the sheet, all within 3.4 Å of the defect's middle, and relaxed 6 ways through, of which 2 had their minima relaxed in DFT. The minima and tops given here were then relaxed in r²SCAN+rVV10, with every atom free and the cell fixed, the tops by a climbing elastic band. The atom was also dropped into the widest channel in r²SCAN+rVV10 itself. The path is the lowest over all those hops, which may be joined through copies by symmetry. Hops that looked far lower than the highest weren't climbed. No path was tried on which the atom stays behind in place of one of the sheet's, so a lower route may exist. The landings and the path were chosen on the coarser k-mesh. In choosing the deepest minimum, one more within 0.15 eV of the lowest was also compared on the finer one.", "lab_check": "The barriers are unchecked, as we found no measured one for a metal's passage through a known opening. Against related measurements, mostly on supported sheets or bulk crystals, r²SCAN+rVV10 missed two of our marks. Taking a top under the free atom's energy plus 0.3 eV as passable, it gave 4 of 5 reported outcomes (3 of them inferred with DFT's help), but not the only one that was blocked, Au at bilayer silica. For K on graphene it gave a binding 46% (0.46 eV) stronger, and a height just over 7% lower, than those on graphite, against marks of 25% and 7%. It met our marks on 6 bond lengths in graphene's holes (1.2% off on average; 4 are EXAFS fits of N-doped carbon powders) and on adatoms' sites and magnetism (5 of 6 right, but not Co's site).", "known_errors": "The search can miss a lower path or minimum. A second one, with other random starts and twice the effort, moved 5 of 58 random cases' barriers by over 0.1 eV: one down by 0.4 eV (53%), and four up by 8 to 14%. Another learned potential led DFT to a barrier over 0.1 eV lower in 2 of 27 (by 4 to 5%), and to such a deeper minimum in 1 of 28 (by 7% of its binding). Cells about twice as large moved 10 barriers by 0.05 eV on average (1.5% of their mean, but 45% of the smallest), and their binding energies by up to 7%, though the cases that depend most on the k-mesh weren't among them. In 4 cases VASP, on the same structures, differed by up to 0.02 eV in the barrier (at most 8%) and up to 0.13 eV in the binding energy (29% of that one).", "definitions": "A minimum counts if the guest has pulled none of the sheet's atoms from its place and lies within 4.2 Å of the defect's axis, or else only where no other was found. A landing is the lowest such one that an atom dropped from that side relaxed into, which can lie within the sheet, or at which the proposed paths stopped at over 1.9 Å from the middle on that side, if the way from there has the same top. A barrier is the path's top over that landing, so it leaves out the energy to get away again afterwards. The binding energy is the free atom's and the empty sheet's, less that of the deepest minimum that counts, which needn't lie on the path. A height is over the sheet's middle plane, as that lies about the atom. The solid metal is tetragonal In.", "empty_sheet": {"cell": "Zr16S30", "unstrained_lattice_constant_A": 3.678, "faces_are_alike": true, "widest_straight_channel_radius_to_the_nuclei_A": 2.24, "cell_moment_muB": {"r²SCAN+rVV10": 2.0, "HSE06+rVV10": 2.0, "rev-vdW-DF2": 2.0, "RPBE": 2.0}, "about_the_moments": "On the finer k-mesh r²SCAN+rVV10 gives the cell 2.22 μB, so these moments, and the splitting of any levels, come partly from the coarser one.", "highest_filled_and_lowest_empty_level_from_the_upper_vacuum_eV": {"r²SCAN+rVV10": [-5.22, -5.12], "HSE06+rVV10": [-5.25, -4.98]}, "about": "This is the lowest form that was found from starts near the plain cut. One whose atoms have hopped to other sites could be lower.", "largest_move_as_the_opening_relaxed_A": 0.41}, "free_atom_moment_muB": {"r²SCAN+rVV10": 1.0, "HSE06+rVV10": 1.0, "rev-vdW-DF2": 1.0, "RPBE": 1.0}, "outcome": "In r²SCAN+rVV10 the cell's moment is 3 μB at the upper landing and 1 at the top, so the barrier assumes that the spin changes freely on the way.", "energies": {"barrier_from_above_eV": {"r²SCAN+rVV10": 1.4, "HSE06+rVV10": 1.08, "rev-vdW-DF2": 1.35, "RPBE": 1.52}, "binding_energy_eV": {"r²SCAN+rVV10": 2.31, "HSE06+rVV10": 2.31, "rev-vdW-DF2": 2.24, "RPBE": 1.7}, "top_over_the_free_atom_eV": {"r²SCAN+rVV10": -0.91, "HSE06+rVV10": -1.23, "rev-vdW-DF2": -0.89, "RPBE": -0.19}, "deepest_minimum_over_the_solid_metal_eV": {"r²SCAN+rVV10": 0.34}, "top_over_the_solid_metal_eV": {"r²SCAN+rVV10": 1.73}, "deepest_minimum_over_an_adatom_on_the_perfect_sheet_eV": {"r²SCAN+rVV10": 0.17, "HSE06+rVV10": 0.11, "rev-vdW-DF2": 0.25, "RPBE": 0.29}, "top_over_an_adatom_on_the_perfect_sheet_eV": {"r²SCAN+rVV10": 1.57, "HSE06+rVV10": 1.19, "rev-vdW-DF2": 1.59, "RPBE": 1.81}}, "rates": {"about": "log₁₀ of the passages a second of an atom at the upper landing, by Arrhenius's law with an assumed, and not calculated, attempt frequency of 10¹³ per second. It leaves out getting away on the far side, and the atom's leaving by easier ways.", "at_100_C": {"r²SCAN+rVV10": -5.9, "HSE06+rVV10": -1.6, "rev-vdW-DF2": -5.2, "RPBE": -7.5, "spread_in_decades": 5.9}, "at_400_C": {"r²SCAN+rVV10": 2.5, "HSE06+rVV10": 4.9, "rev-vdW-DF2": 2.9, "RPBE": 1.6, "spread_in_decades": 3.3}}, "landing_from_above": {"height_A": 2.85, "nearest_neighbours_A": {"S": [2.93, 2.93], "Zr": [3.4]}, "guest_hirshfeld_moment_muB": 0.14, "guest_bader_charge_e": 0.38, "largest_move_of_a_sheet_atom_A": 0.29, "cell_moment_muB": {"r²SCAN+rVV10": 3.0, "HSE06+rVV10": 3.0, "rev-vdW-DF2": 3.0, "RPBE": 3.0}, "about_the_moments": "On the finer k-mesh r²SCAN+rVV10 gives the cell 2.57 μB, so these moments, and the splitting of any levels, come partly from the coarser one.", "highest_filled_and_lowest_empty_level_from_the_upper_vacuum_eV": {"r²SCAN+rVV10": [-5.03, -4.9], "HSE06+rVV10": [-5.06, -4.75]}}, "top_of_the_path": {"height_A": -1.33, "nearest_neighbours_A": {"S": [2.83], "Zr": [2.99, 3.11, 3.33]}, "guest_hirshfeld_moment_muB": 0.0, "guest_bader_charge_e": 0.0, "sheet_bonds_opened": ["S–Zr from 2.49 to 3.63 Å"], "sheet_bonds_made": ["S–Zr from 4.22 to 2.70 Å"], "largest_move_of_a_sheet_atom_A": 1.75, "cell_moment_muB": {"r²SCAN+rVV10": 1.0, "HSE06+rVV10": 1.0, "rev-vdW-DF2": 1.0, "RPBE": 1.0}, "highest_filled_and_lowest_empty_level_from_the_upper_vacuum_eV": {"r²SCAN+rVV10": [-5.27, -5.08], "HSE06+rVV10": [-5.38, -4.93]}, "energy_of_bending_the_sheet_alone_eV": 1.92}, "path": {"about": "From above to below, in r²SCAN+rVV10, without the finer mesh. Energies count from the landing from above, and the images' include the smearing's entropy.", "steps": [{"minimum_eV": 0.0, "height_A": 2.85, "nearest_neighbours_A": {"S": [2.93, 2.93], "Zr": [3.4]}}, {"hop": "climbed", "top_eV": 0.14, "images_height_A": [2.85, 2.72, 2.71, 2.66, 2.72], "images_eV": [0.0, 0.07, 0.14, 0.07, 0.02], "images_cell_moment_muB": [3.0, 3.0, 3.0, 3.0, 3.0]}, {"minimum_eV": 0.02, "height_A": 2.72, "nearest_neighbours_A": {"S": [2.91, 2.92], "Zr": [3.48, 3.48]}}, {"hop": "climbed", "top_eV": 0.97, "images_height_A": [2.72, 2.72, 2.59, 2.34, 1.83, 1.55, 0.99, 0.39], "images_eV": [0.05, 0.16, 0.43, 0.6, 0.57, 0.97, 0.72, 0.61], "images_cell_moment_muB": [1.0, 1.0, 1.0, 1.0, 1.0, 1.0, 1.0, 1.0]}, {"minimum_eV": 0.61, "height_A": 0.39, "nearest_neighbours_A": {"S": [2.56, 2.6], "Zr": [3.15, 3.33]}}, {"hop": "climbed", "images_height_A": [0.39, -0.31, -0.96, -1.33, -1.71, -2.34, -2.83, -2.76, -2.72], "images_eV": [0.61, 0.76, 1.23, 1.54, 0.95, 0.49, 0.01, 0.11, 0.05], "images_cell_moment_muB": [1.0, 1.0, 1.0, 1.0, 1.0, 1.0, 1.0, 1.0, 1.0], "its_dips_relaxed": [{"minimum_eV": 0.01, "height_A": -2.83, "nearest_neighbours_A": {"S": [2.95, 2.96], "Zr": [3.4]}}]}, {"minimum_eV": 0.02, "height_A": -2.72, "nearest_neighbours_A": {"S": [2.91, 2.92], "Zr": [3.48, 3.48]}}, {"hop": "a copy of another by symmetry", "top_eV": 0.14, "images_height_A": [-2.72, -2.66, -2.71, -2.72, -2.85], "images_eV": [0.02, 0.07, 0.14, 0.07, 0.0], "images_cell_moment_muB": [3.0, 3.0, 3.0, 3.0, 3.0]}, {"minimum_eV": 0.0, "height_A": -2.85, "nearest_neighbours_A": {"S": [2.93, 2.93], "Zr": [3.4]}}], "crosses_this_far_from_the_axis_A": 1.1, "higher_paths_tops_eV": [1.58]}, "structures": {"about": "Cartesian positions in Å, from r²SCAN+rVV10, of the guest and of 24 of the sheet's atoms about its way.", "cell": [[14.714, 0.0, 0.0], [-7.357, 12.742, 0.0], [0.0, 0.0, 17.0]], "empty": ["Zr -1.08 1.88 0.00", "S -0.90 3.76 1.49", "S -2.80 2.66 -1.49", "Zr 2.81 -4.87 0.00", "Zr 1.08 -1.88 0.00", "S 2.80 -2.66 1.49", "S 0.90 -3.76 -1.49", "Zr 3.03 1.75 -0.27", "S 4.54 0.57 1.35", "S 2.62 -0.50 -1.39", "Zr 0.93 4.80 -0.05", "S 2.76 3.65 1.35", "S 0.88 2.52 -1.39", "Zr 4.62 -1.59 -0.05", "S 4.58 -3.71 -1.49", "S -4.75 -2.74 1.58", "Zr -4.62 1.59 0.05", "S -2.62 0.50 1.38", "S -4.54 -0.57 -1.35", "Zr -0.93 -4.80 0.05", "S 0.93 -5.82 1.49", "Zr -3.03 -1.75 0.27", "S -0.88 -2.52 1.39", "S -2.76 -3.65 -1.35"], "landing_from_above": ["In 1.88 1.09 2.65", "Zr -0.98 1.82 0.01", "S -0.84 3.72 1.48", "S -2.77 2.64 -1.41", "Zr 2.79 -4.85 0.04", "Zr 1.09 -1.76 0.00", "S 2.81 -2.58 1.47", "S 0.90 -3.72 -1.41", "Zr 2.91 1.68 -0.53", "S 4.42 0.58 1.28", "S 2.67 -0.60 -1.57", "Zr 0.92 4.83 -0.11", "S 2.71 3.54 1.28", "S 0.82 2.62 -1.57", "Zr 4.64 -1.61 -0.11", "S 4.56 -3.76 -1.50", "S -4.75 -2.74 1.59", "Zr -4.62 1.60 0.11", "S -2.58 0.51 1.42", "S -4.52 -0.55 -1.32", "Zr -0.92 -4.80 0.11", "S 0.94 -5.81 1.56", "Zr -3.01 -1.74 0.30", "S -0.85 -2.49 1.42", "S -2.74 -3.64 -1.32"], "top_of_the_path": ["In -0.60 -1.09 -1.48", "Zr -1.27 1.79 0.07", "S -0.91 3.71 1.53", "S -2.93 2.66 -1.34", "Zr 2.68 -4.96 0.08", "Zr 2.11 -2.36 -1.33", "S 2.66 -2.53 1.05", "S 0.91 -4.42 -1.80", "Zr 3.05 1.72 -0.31", "S 4.44 0.60 1.43", "S 3.20 -0.23 -1.85", "Zr 0.87 4.81 -0.03", "S 2.70 3.63 1.36", "S 0.77 2.33 -1.27", "Zr 4.72 -1.43 -0.06", "S 4.46 -3.66 -1.56", "S -4.77 -2.81 1.60", "Zr -4.75 1.60 0.30", "S -2.72 0.57 1.67", "S -4.54 -0.48 -1.18", "Zr -0.94 -4.68 -0.06", "S 0.82 -5.75 1.56", "Zr -2.97 -1.62 0.45", "S -0.66 -2.42 1.01", "S -2.78 -3.48 -1.39"]}, "run_times": ["relaxation with r²SCAN+rVV10 in our DFT code (3 atoms): 7 s on 8 vCPUs (AMD EPYC).", "starting structures, relaxed by the learned potential PET-MAD-S 1.6 (46 atoms): 48 s on 4 vCPUs (AMD EPYC).", "r²SCAN+rVV10 relaxations in our DFT code, with searches for lower electronic states, 24 runs (46 to 47 atoms): 164 to 807 s each on 16 vCPUs (AMD EPYC, AMD EPYC 9755, Intel Xeon).", "a search for resting places and paths, by the learned potential PET-MAD-S 1.6 (47 atoms): 315 s on 8 vCPUs (AMD EPYC).", "r²SCAN+rVV10 climbing elastic band in our DFT code, with a search for lower electronic states at its top, 4 runs (47 atoms): 362 to 1,828 s each on 16 vCPUs (AMD EPYC, Intel Xeon).", "single points in our DFT code, with searches for lower electronic states, by r²SCAN+rVV10, rev-vdW-DF2, RPBE, 5 runs (1 to 47 atoms): 186 to 1,102 s each on 16 vCPUs (AMD EPYC, AMD EPYC 9755, Intel Xeon).", "HSE06+rVV10 single point in our DFT code, started from r²SCAN+rVV10's, with searches for lower electronic states, 2 runs (47 atoms): 42 to 46 s each on one H100.", "single points in our DFT code, with searches for lower electronic states, by r²SCAN+rVV10 (46 atoms): 241 s on 16 vCPUs (Intel Xeon).", "HSE06+rVV10 single point in our DFT code, started from r²SCAN+rVV10's, with searches for lower electronic states, 2 runs (1 to 46 atoms): 35 to 46 s each on one H200.", "r²SCAN+rVV10 relaxation of the solid metal in our DFT code (1 atoms): 25 s on 8 vCPUs (AMD EPYC)."]}